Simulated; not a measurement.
{"formula": "Sr2Pt4Ge3As", "space_group": "P-4m2", "property": "orbital make-up of the electronic states", "method": {"name": "r²SCAN, with Löwdin's projections of the states", "program": "our DFT code", "known_error": "In our tests on 61 crystals, our DFT code and VASP agreed within 0.05 eV on a centre and 1 point on a share nine times in ten, but another choice of orbitals often changes a share by 10 to 60% of itself, and typically moves a centre by 0.1 eV, or by 0.3 for an early metal's d and 0.7 for a metal's p."}, "notes": ["Our DFT code projects the states on free atoms' orbitals, made orthogonal by Löwdin's method, and our own script averages over energy, so counts and shares are approximate.", "A shell's centre is the mean energy of the middle 80% of its filled states, over all its element's atoms, and its marks are the means around their 10% and 90% points. Its count includes its share of the bonds, so a formally empty shell has one too.", "Energies are from the Fermi level, and states are counted down to −12 eV, or −17 for Ge 4s, Ge 4p, As 4s and As 4p. A shell may have gaps between its marks, so its centre is a mean and needn't be a level. Weight in a distant band can pull a mark far out, and the centre too.", "Densities of states are of both spins, and are converged to about 5%, except beside narrow peaks and in dips. Those at the Fermi level are averaged over about 0.1 eV, so beside a steep edge they take in its tail.", "The rest of the states lies in shells that aren't named, such as most elements' outer s, or in no orbital, as between the atoms. Most metals' empty p shells aren't projected on, so their neighbours' counts and shares take in part of that weight.", "The empty d shell of Sr is projected on for the shares, and not for the counts.", "The d shell of Sr is wide enough to take in part of the neighbours' states, so its weight at the Fermi level can be too high.", "These states are calculated without spin–orbit coupling, which would split Pt 5d."], "structure": {"cell": {"a": 4.473, "c": 9.907}, "sites": [["Sr", "2g", 0, 0.5, 0.2546], ["Pt", "1a", 0, 0, 0], ["Pt", "1b", 0.5, 0.5, 0], ["Pt", "2g", 0, 0.5, 0.6225], ["Ge", "1c", 0.5, 0.5, 0.5], ["Ge", "2g", 0, 0.5, 0.8773], ["As", "1d", 0, 0, 0.5]], "relaxed_in": "r²SCAN", "starting_structure": "a calculated one from the Alexandria database"}, "values": {"filled_shells": {"Pt 5d": {"electrons_per_atom": 9.0, "centre_eV": -3.75, "lower_mark_eV": -5.5, "upper_mark_eV": -1.8}, "Ge 4s": {"electrons_per_atom": 1.6, "centre_eV": -9.03, "lower_mark_eV": -10.6, "upper_mark_eV": -2.3}, "Ge 4p": {"electrons_per_atom": 3.0, "centre_eV": -3.75, "lower_mark_eV": -6.2, "upper_mark_eV": -0.6}, "As 4s": {"electrons_per_atom": 1.7, "centre_eV": -11.64, "lower_mark_eV": -12.9, "upper_mark_eV": -4.1}, "As 4p": {"electrons_per_atom": 3.7, "centre_eV": -4.16, "lower_mark_eV": -7.0, "upper_mark_eV": -0.8}}, "states_at_the_fermi_level_per_eV_per_atom": 0.42, "mean_states_per_eV_per_atom_in_ranges_from_the_fermi_level": {"−1.5 to 0 eV": 0.45, "−0.3 to 0 eV": 0.41, "0 to 0.3 eV": 0.4, "0 to 1.5 eV": 0.37}, "shares_at_the_fermi_level_percent": {"Ge 4p": 34, "Pt 5d": 30, "Sr 4d": 17, "As 4p": 6, "Ge 4s": 4, "As 4s": 1, "the rest": 8}, "states_at_the_fermi_level_per_eV_per_atom_of_its_element": {"Sr 4d": 0.36, "Pt 5d": 0.32, "Ge 4s": 0.059, "Ge 4p": 0.48, "As 4s": 0.033, "As 4p": 0.25}}, "ground_state": {"method": "r²SCAN", "program": "our DFT code", "energy_above_hull_meV_per_atom": 26, "magnetic_order": "none"}, "notes_on_the_results": {"notes": ["Within 1.5 eV of the Fermi level the density of states, per eV and atom and averaged over about 0.1 eV, is highest (0.59) at −0.70 eV. Within 1.5 eV of the Fermi level it is lowest (0.24) at +1.35 eV."]}, "run_times": {"this_property": ["Our DFT code, r²SCAN single point with density of states, 2 runs (10 atoms, 256 k-points, 1,575-point k-mesh for the density of states): 34 to 39 s each on 16 vCPUs (AMD EPYC).", "Of these, the runs added for the analysis of the shells (methods run: r²SCAN) used 10 vCPU-minutes.", "Of these, the runs added for the analysis of the Fermi level (methods run: r²SCAN) used 9.1 vCPU-minutes.", "A calculation may also rest on runs that weren't added for it."]}}